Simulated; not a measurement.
{"formula": "Bi12GeO20", "space_group": "I23", "property": "point defect", "of": {"defect": "Ge vacancy"}, "method": {"name": "HSE06 supercell at one k-point, with the atoms held where r²SCAN left them after a search in PBEsol, and corrected for its size", "program": "VASP 6.6.1, with our DFT code for the band gap and the permittivities, and pydefect 0.10.1 for the correction", "known_error": "This sort of defect wasn't checked systematically, but donors' levels deeper than 0.1 eV were 0.3 eV from measured ones on average, and anion vacancies' 0.5 eV."}, "notes": ["Only the nearest neighbours are listed, so longer bonds may be left out.", "In such a compound of Bi, HSE06's gap may be too wide as well as too narrow, and the levels' depths err with it.", "The remaining notes are on the crystal's structure and ground state.", "With spin–orbit coupling a gap in r²SCAN is usually too narrow, so it needn't be nearer the real one than the gap without."], "caution": "Some of these results are doubtful; see the notes after them.", "values": {"host_band_gap_eV": 3.62, "stable_charges": null, "transition_levels": [{"charges": "+3/+2", "above_valence_band_eV": null, "below_conduction_band_eV": null}, {"charges": "+2/+1", "above_valence_band_eV": null, "below_conduction_band_eV": null}, {"charges": "+1/-1", "above_valence_band_eV": 1.46, "below_conduction_band_eV": 2.17}, {"charges": "-1/-4", "above_valence_band_eV": 1.47, "below_conduction_band_eV": 2.15}]}, "structure": {"cell": {"a": 10.191}, "sites": [["Bi", "24f", 0.0165, 0.1762, 0.6813], ["Ge", "2a", 0, 0, 0], ["O", "8c", 0.1004, 0.1004, 0.1004], ["O", "8c", 0.3049, 0.3049, 0.3049], ["O", "24f", 0.0127, 0.3663, 0.2514]], "relaxed_in": "r²SCAN", "starting_structure": "a measured one from the Crystallography Open Database"}, "ground_state": {"method": "r²SCAN", "program": "our DFT code", "energy_above_hull_meV_per_atom": 0, "magnetic_order": "none"}, "notes_on_the_results": {"notes": ["Charges from +4 to −4 were calculated, in a supercell of 66 atoms whose images lie 10.2 Å apart. There, at one mean-value k-point, away from Γ, VASP relaxed 49 defect structures with PBEsol, and then, with r²SCAN, the best at each charge that the defect held. A relaxation stops, often at its first step in the second functional, once it is predicted to gain under 4 meV more in the first or 8 meV in the second, and that gain is counted. One that runs out of steps may have up to 50 meV left. The size correction (after Kumagai and Oba) uses a static permittivity of 37.", "VASP then ran HSE06 on eight of the defect's structures and on the perfect cell, with the atoms held. Those are the states that were stable in r²SCAN or might become so, and the hybrid hasn't tested any other charge. The valence-band top is the perfect cell's highest level, moved by r²SCAN's step from its k-point to the true top, and the gap of 3.6 eV is HSE06's by our DFT code. These values leave out spin–orbit coupling, which narrows the ground state's gap by 0.32 eV.", "The study in r²SCAN has these doubts. The closed shell at a charge of +2 came out unstable beside a stable open one, from whose structure it wasn't started. So a lower form or spin of it may have been missed, and its energy and levels aren't settled. The hybrid ran only on its structures, so a level beside a charge of +2 isn't settled here either.", "A hybrid can put a charge's structures and spins in another order than r²SCAN does, and tends to favour bonds between anions. So any other one that r²SCAN had relaxed was to be repeated too, if by r²SCAN's differences of energy it would come within 0.2 eV of being stable in HSE06, within 0.5 eV at a charge that HSE06 hadn't yet run, or within 0.8 eV where it has more such bonds than r²SCAN's choice. That added one run, at a charge of 0, but that changes none of the stable states.", "As the Fermi level rises through the gap, the defect's charge seems to go from +3 to +2, then +1, then −1, then −4. (+3/+2) isn't settled, and came out 0.90 eV above the valence-band top and 2.72 eV below the conduction-band bottom. (+2/+1) isn't settled, and came out 1.22 eV above the valence-band top and 2.40 eV below the conduction-band bottom. (+1/−1) lies 1.46 eV above the valence-band top and 2.17 eV below the conduction-band bottom. It takes more than one electron at once, but there the charge 0 lies 0.01 eV higher, so near that a negative U isn't shown. (−1/−4) lies 1.47 eV above the valence-band top and 2.15 eV below the conduction-band bottom. It takes more than one electron at once (negative U), and there the charge −2 lies 0.62 eV higher and −3 lies 0.76 eV higher.", "Counting from the valence-band top, the study from r²SCAN's energies, in the same gap, has (+3/+1) at 1.15 eV; (+1/−4) at 1.35 eV. Not all of that study's levels are settled.", "At a charge of −4, its 4 nearest O (at first 1.77 Å away) move about 0.7 Å outwards. At a charge of −1, with one unpaired electron and 93% of the atoms' spin on two O, its 4 nearest O (at first 1.77 Å away) move by up to 0.6 Å outwards and 0.4 Å inwards, and two O have formed a bond of 1.36 Å. At a charge of +1, with one unpaired electron and 93% of the atoms' spin on three O, one O atom nearby moves 1.6 Å, into the empty site, and then has 2 O at 1.38 Å. At a charge of +2, one O atom nearby moves 1.5 Å, into the empty site, and then has 2 O at 1.43 to 1.46 Å, while one other O atom moves 1.5 Å towards the site, and 4 atoms have between them formed 3 O–O bonds of 1.42 to 1.46 Å. At a charge of +3, with one unpaired electron and 87% of the atoms' spin on two O, one O atom nearby moves 2.1 Å, into the empty site, and then has 1 O at 1.29 Å, while one other O atom moves 1.7 Å, and 4 atoms have between them formed 2 O–O bonds of 1.29 Å.", "At a charge of +3, HSE06 leaves a force of 2.0 eV/Å, net of any in the perfect cell, on an atom, so that state might gain up to some tenths of an eV by relaxing.", "At a charge of +4 and +2 at least one starting structure didn't settle, or rearranged the whole cell, and is left out. At a charge of −2 or above, the vacancy's holes can bond the anions around it in many ways. So further starting structures brought those anions together, or moved one towards the empty site. The most promising new structures, if any, were also relaxed in r²SCAN, and count where it finds them clearly lower. A still lower one isn't ruled out.", "The remaining notes are on the crystal's structure and ground state.", "The ground state's band edges weren't searched for again with spin–orbit coupling, so its gap with that may be too wide.", "Without spin–orbit coupling, a wide gap in r²SCAN of an oxide of Bi is typically within about 10% of the measured edge of absorption."]}, "run_times": {"this_property": ["Our DFT code, r²SCAN single point (33 atoms, 5×5×5 k-mesh): 55 s on 4 vCPUs (Intel Xeon 6975P-C).", "Our DFT code, HSE06 single point with band energies (33 atoms, 3×3×3 k-mesh, bands at 2 k-points): 2.7 min on 16 vCPUs (Intel Xeon).", "Our DFT code, r²SCAN single point with band energies (33 atoms, 32 k-points, bands at 4 k-points): 27 s on 4 vCPUs (AMD EPYC).", "Our DFT code, r²SCAN DFPT Γ-point phonons, permittivity and Born charges with their ground state (33 atoms, 3×3×3 k-mesh, further k-points of its own for the field's response): 2.0 min on 16 vCPUs (AMD EPYC).", "pydefect, finite-size charge corrections, 62 runs: 2 to 6 s each on 4 vCPUs, summing to 2.5 min.", "Its runs, timed or not, include those on the perfect crystal, and the semilocal search for the defect's structures."]}}